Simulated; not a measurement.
{"formula": "Ni(NH3)4(SCN)2", "space_group": "C2/m", "property": "band gap", "method": {"name": "HSE06, without phonons or spin–orbit coupling", "program": "dft", "known_error": "In our tests on 44 magnetic insulators of 3d metals, HSE06 missed the measured gap, mostly an edge of absorption, by 0.7 eV on average, and was usually too wide."}, "notes": ["HSE06 can open a false gap in a magnetic chalcogenide, pnictide or intermetallic compound of V, Cr, Fe, Co or Ni that is really a metal, or make a real gap far too wide: in one of our tests three times the measured one.", "Excitations within a partly filled d shell can absorb light far below this gap.", "The remaining notes are on the crystal's structure and ground state.", "r²SCAN+rVV10 can choose the wrong magnetic order, or give one to a crystal that really has none."], "caution": "The crystal's structure or ground state is in some doubt; see the notes after the results.", "values": {"band_gap_eV": 5.1, "gap_type": "direct", "valence_top_at": "Γ", "conduction_bottom_at": "Γ", "least_direct_gap_eV": 5.1}, "structure": {"cell": {"a": 11.022, "b": 7.87, "c": 5.663, "beta": 102.15}, "sites": [["Ni", "2a", 0, 0, 0], ["C", "4i", 0.2361, 0, 0.4422], ["N", "4i", 0.1466, 0, 0.288], ["N", "8j", 0.09, 0.1952, 0.8451], ["H", "8j", 0.0304, 0.2627, 0.7175], ["H", "8j", 0.1276, 0.279, 0.9776], ["H", "8j", 0.1606, 0.155, 0.7685], ["S", "4i", 0.3577, 0, 0.6645]], "relaxed_in": "r²SCAN+rVV10", "starting_structure": "a measured one from the Crystallography Open Database"}, "ground_state": {"method": "r²SCAN+rVV10", "program": "dft", "energy_above_hull_meV_per_atom": 48, "band_gap_eV": 3.24, "magnetic_order": "ferromagnetic", "kind_of_order_is_decided_in_this_method": false}, "notes_on_the_results": {"notes": ["Both edges belong to the minority spin.", "The remaining notes are on the crystal's structure and ground state.", "The magnetic order is undecided, since the lowest states are too close to rank with confidence.", "The gap depends on the order: in r²SCAN+rVV10 and on the same k-points, another state, with opposed spins and no net moment, has a gap that is 0.07 eV wider."]}, "run_times": {"this_property": ["HSE06 single point with band energies (23 atoms, 30 k-points, bands at 8 k-points, spin-polarised): 23 s on 16 vCPUs (AMD EPYC)."]}}